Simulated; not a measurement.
{"molecule": "MoO(NMe2)", "what": "How (dimethylamido)oxomolybdenum ionises, takes up an electron and breaks into ions, in the gas", "formula": "C2H6MoNO", "ligands": {"NMe2": "dimethylamido"}, "about": "Each species is calculated as one molecule in vacuum, in its lowest form found. Molecules are chosen to fill series, and some have never been made.", "series": ["The ions of MO(NMe2), in the gas", "The ions of Mo(O)X, in the gas", "The ions of MoOₙ(NMe2), in the gas", "The ions of MoO(NMe2)ₙ, in the gas", "Ions by the loss of O from MO(NMe2), in the gas", "Ions by the loss of O from Mo(O)X, in the gas", "Ions by the loss of O from MoO(NMe2)ₙ, in the gas", "Ions by the loss of NMe2 from MO(NMe2), in the gas", "Ions by the loss of X from Mo(O)X, in the gas", "Ions by the loss of NMe2 from MoOₙ(NMe2), in the gas"], "method": {"program": "PySCF 2.15.1, with density fitting. Our own code converges most of its orbitals, by direct minimisation, moves the atoms, and does some of its sums in a faster order.", "structures": "Relaxed in ωB97X-D3(BJ) and def2-TZVP (def2-SVP on C and H past 12 atoms), with core potentials beyond Kr, and with diffuse s and p functions for an anion. Differences of its forces gave the harmonic vibrations. Hirshfeld's charges and spins rest on spherical, spin-restricted Hartree–Fock atoms in their ground configurations, with fractional fillings.", "search": "A neutral's shapes, conformers and spins were searched with the learned potential OrbMol-v2, and then with DFT. Each ion was relaxed in its likely spins, first in def2-SVP, from the neutral's structure, from forms that the potential proposed and, with up to 8 atoms, from stretched and bent ones. NMe2⁺ also started with a hydrogen moved on to the radical's N, O or S. An ion is given in the lowest form that any start reached, even if its bonds changed. Other isomers weren't searched for, and may lie lower.", "energies": "Differences of single points on those structures, with all electrons and scalar relativity (X2C), in x2c-TZVPPall with diffuse s, p and d functions (on H, x2c-TZVPall with a diffuse s). Each electronic state is the lowest found in ωB97X-D3(BJ), and the other methods start from it. Open shells are unrestricted, and so is a singlet where that was found to lower it. The main method is ωB97M-V, whose VV10 term is added after convergence, and B2GP-PLYP is a double hybrid. Each species has the spin that is lowest in ωB97M-V, unless all three other functionals put another lower. PBE0, and r²SCAN more so, tend to spread a hole or an extra electron too widely, which makes such ions too stable. An anion counts only if it holds its electron, in ωB97M-V and at its own structure, since the energy of one that doesn't depends on the basis.", "CCSD(T)": "On BHandHLYP's determinant of the same state, in x2c-QZVPPall with diffuse s to f functions (on H, x2c-TZVPPall with diffuse s and p). The empty orbitals are cut to the natural ones with fillings over about 10⁻⁴, and MP2 adds the rest. The valence is correlated, with the outer core of groups 1 to 12 and the filled d shell of groups 13 and 14. It isn't extrapolated to a complete basis.", "shared_terms": "Every method's value includes the same spin–orbit shift, from two-component X2C with Boettger's screening, in a split-valence basis, with 30% exact and 70% non-collinear Slater exchange, whose spin part is scaled where a transition metal's spin would otherwise change. In tests that scaling itself lowered a state by up to 0.14 eV (2% of an ionisation energy), and which states had it isn't recorded. The shift can also miss much of a degenerate level's lowering, which matters most in small radicals of heavy metals. Adiabatic values and thresholds are for 0 K, with the same unscaled zero-point energies. Vertical ones have none. An affinity is positive where the anion lies below the neutral.", "neutrals_whose_search_was_refined_in_PBE0-D3(BJ)_in_dft": ["MoO", "NMe2"]}, "checks_against_measurements": ["On 24 measured vertical ionisation energies of transition metals' compounds (d⁰ and d¹⁰ halides and oxides, metallocenes and two carbonyls), ωB97M-V is off by a mean of 0.22 eV (2.3%), which passes the limit of 5% that was set beforehand, as do its trends. It had no case like this one, so this counts as unchecked.", "On 23 measured adiabatic ionisation energies of transition metals' compounds (small oxides, carbonyls, Cp compounds and three monofluorides), ωB97M-V is off by a mean of 0.22 eV (2.9%), which passes the limit of 5% that was set beforehand, as do its trends. It had no case like this one, so this counts as unchecked.", "On 36 measured adiabatic electron affinities of transition metals' compounds (mostly oxides and carbonyls, with only two halides), ωB97M-V is off by a mean of 0.20 eV (9.8%), which passes the limit of 12% that was set beforehand, as do its trends. It had no case like this one, so this counts as unchecked.", "On 14 measured vertical detachment energies (two thirds of them of metal halides' closed-shell anions), ωB97M-V is off by a mean of 0.13 eV (2.7%), but that is too few to judge. It gave no value for 1 more. Its mean signed error is -2.0%, and its largest is 0.22 eV. Its differences between related molecules are 17% off, and 5 of the 5 that are clearly not zero have the right sign. The other methods' mean errors are PBE0-D3(BJ) 11.1% on 14, r²SCAN-D4 15.0% on 14, B2GP-PLYP-D3(BJ) 5.4% on 14, CCSD(T) 1.2% on 14.", "On 16 measured thresholds of dissociative ionisation (of halomethanes, three hydrides and three carbonyls), ωB97M-V is off by a mean of 0.25 eV (2.1%), which passes the limit of 3% that was set beforehand, as do its trends. It had no case like this one, so this counts as unchecked.", "Vertical affinities and the other thresholds have no check of their own."], "check_of_the_search": "120 of these molecules, of up to 25 atoms, were drawn at random and calculated again from other starts, with twice the search. Of 63 main-group ones, 59 kept their ionisation energies and adiabatic affinity within 0.05 eV (about 0.5% of an ionisation energy), and in 1 a value changed by over 0.2 eV or only one search found the ion. Of 57 with a transition metal, 54 kept their ionisation energies and adiabatic affinity within 0.05 eV (about 0.5% of an ionisation energy), and in none a value changed by over 0.2 eV or only one search found the ion.", "check_in_a_second_code": "Psi4 1.11 repeated ωB97M-V's single points for 56 small molecules drawn at random, from its own first guess and with no search for the electronic state. Of 99 adiabatic ionisation energies and affinities, 88 agree within 0.02 eV (about 0.2% of an ionisation energy, or 1% of an affinity), and 9 differ by over 0.1 eV. In 8 of those Psi4's total energies are the higher, as they would be if it stopped in a higher state. The median difference is 0.3 meV. ", "doubts": ["Some of these results are doubtful; see the notes after them."], "ionisation": {"vertical_ionisation_energy": {"eV": {"ωB97M-V": 7.22, "PBE0-D3(BJ)": 7.28, "r²SCAN-D4": 7.33, "B2GP-PLYP-D3(BJ)": 7.14, "CCSD(T)": 7.27}, "agreement": "They agree on its sign, and span 0.19 eV (3% of ωB97M-V's).", "of_which_eV": {"spin–orbit": 0.0}}, "adiabatic_ionisation_energy": {"eV": {"ωB97M-V": 7.11, "PBE0-D3(BJ)": 7.19, "r²SCAN-D4": 7.26, "B2GP-PLYP-D3(BJ)": 7.06, "CCSD(T)": 7.22}, "agreement": "They agree on its sign, and span 0.20 eV (3% of ωB97M-V's).", "of_which_eV": {"zero-point": 0.01, "spin–orbit": 0.0}}, "the_ion's_relaxation_from_the_neutral's_structure_in_ωB97M-V_eV": -0.11, "the_orbital_that_is_emptied_in_ωB97M-V": {"percent_on": {"Mo 5s": 45, "Mo 4d": 30, "O 2p": 14, "beyond the free atoms' filled and partly filled shells": 9}, "rms_radius_Å": 1.7, "without_that_electron_it_is_a": "triplet"}}, "attachment": {"vertical_electron_affinity": {"eV": {"ωB97M-V": 0.76, "PBE0-D3(BJ)": 0.55, "r²SCAN-D4": 0.5, "B2GP-PLYP-D3(BJ)": 0.62, "CCSD(T)": 0.74}, "agreement": "They agree on its sign, and span 0.26 eV (34% of ωB97M-V's).", "of_which_eV": {"spin–orbit": 0.0}}, "adiabatic_electron_affinity": {"eV": {"ωB97M-V": 0.85, "PBE0-D3(BJ)": 0.62, "r²SCAN-D4": 0.58, "B2GP-PLYP-D3(BJ)": 0.72, "CCSD(T)": 0.85}, "agreement": "They agree on its sign, and span 0.27 eV (32% of ωB97M-V's).", "of_which_eV": {"zero-point": 0.04, "spin–orbit": 0.0}}, "anion's_vertical_detachment_energy": {"eV": {"ωB97M-V": 0.87, "PBE0-D3(BJ)": 0.63, "r²SCAN-D4": 0.58, "B2GP-PLYP-D3(BJ)": 0.72, "CCSD(T)": 0.84}, "agreement": "They agree on its sign, and span 0.29 eV (33% of ωB97M-V's).", "of_which_eV": {"spin–orbit": 0.0}}, "the_ion's_relaxation_from_the_neutral's_structure_in_ωB97M-V_eV": -0.06, "the_extra_electron's_orbital_in_the_relaxed_anion_in_ωB97M-V": {"percent_on": {"Mo 5s": 61, "Mo 4d": 28, "O 2p": 4, "beyond the free atoms' filled and partly filled shells": 5}, "rms_radius_Å": 2.2, "without_that_electron_it_is_a": "quartet"}}, "breaking": {"a_threshold_is": "The least energy that an electron has to bring, for two parts at rest in their lowest forms. An ion can appear later than that, since no barrier or rate of breaking is calculated, and attachment happens only at the molecule's resonances, which aren't calculated either. A negative threshold means that the step gives out energy. To break a bond into neutrals or an ion pair, an electron usually has to excite the molecule first, which can take several eV more than the energy given. Only the breaks that are listed were calculated, and another, such as one within a ligand or the loss of H2 or HX, may need less.", "breaks": [{"parts": [{"species": "Mo(NMe2)", "name": "(dimethylamido)molybdenum", "spins": {"Mo(NMe2)": "sextet", "Mo(NMe2)⁺": "quintet", "Mo(NMe2)⁻": "quintet"}, "in_ωB97M-V_eV": {"adiabatic ionisation energy": 6.14, "adiabatic electron affinity": 0.66}}, {"species": "O", "name": "oxygen atom", "spins": {"O": "triplet", "O⁺": "quartet", "O⁻": "doublet"}, "in_ωB97M-V_eV": {"adiabatic ionisation energy": 13.79, "adiabatic electron affinity": 1.47}}], "thresholds": [{"bond dissociation energy at 0 K": "MoO(NMe2) → Mo(NMe2) + O", "eV": {"ωB97M-V": 6.55, "PBE0-D3(BJ)": 6.45, "r²SCAN-D4": 6.78, "B2GP-PLYP-D3(BJ)": 6.9, "CCSD(T)": 6.83}, "agreement": "They agree on its sign, and span 0.45 eV (7% of ωB97M-V's).", "of_which_eV": {"zero-point": -0.11, "spin–orbit": 0.0}}, {"dissociative ionisation": "e⁻ + MoO(NMe2) → Mo(NMe2)⁺ + O + 2 e⁻", "eV": {"ωB97M-V": 12.69, "PBE0-D3(BJ)": 12.54, "r²SCAN-D4": 12.84, "B2GP-PLYP-D3(BJ)": 13.04, "CCSD(T)": 12.9}, "agreement": "They agree on its sign, and span 0.50 eV (4% of ωB97M-V's).", "of_which_eV": {"zero-point": -0.08, "spin–orbit": 0.01}, "dissociation_energy_of_MoO(NMe2)⁺_into_these_in_ωB97M-V_eV": 5.58}, {"dissociative ionisation": "e⁻ + MoO(NMe2) → Mo(NMe2) + O⁺ + 2 e⁻", "eV": {"ωB97M-V": 20.34, "PBE0-D3(BJ)": 20.28, "r²SCAN-D4": 20.46, "B2GP-PLYP-D3(BJ)": 20.55, "CCSD(T)": 20.33}, "agreement": "They agree on its sign, and span 0.27 eV (1% of ωB97M-V's).", "of_which_eV": {"zero-point": -0.11, "spin–orbit": 0.0}, "dissociation_energy_of_MoO(NMe2)⁺_into_these_in_ωB97M-V_eV": 13.23}, {"dissociative attachment": "e⁻ + MoO(NMe2) → Mo(NMe2)⁻ + O", "eV": {"ωB97M-V": 5.89, "PBE0-D3(BJ)": 6.04, "r²SCAN-D4": 6.38, "B2GP-PLYP-D3(BJ)": 6.39, "CCSD(T)": 6.13}, "agreement": "They agree on its sign, and span 0.50 eV (8% of ωB97M-V's).", "of_which_eV": {"zero-point": -0.14, "spin–orbit": 0.0}, "dissociation_energy_of_MoO(NMe2)⁻_into_these_in_ωB97M-V_eV": 6.74}, {"dissociative attachment": "e⁻ + MoO(NMe2) → Mo(NMe2) + O⁻", "eV": {"ωB97M-V": 5.08, "PBE0-D3(BJ)": 5.08, "r²SCAN-D4": 5.29, "B2GP-PLYP-D3(BJ)": 5.53, "CCSD(T)": 5.44}, "agreement": "They agree on its sign, and span 0.45 eV (9% of ωB97M-V's).", "of_which_eV": {"zero-point": -0.11, "spin–orbit": 0.0}, "dissociation_energy_of_MoO(NMe2)⁻_into_these_in_ωB97M-V_eV": 5.93}, {"ion pair": "e⁻ + MoO(NMe2) → Mo(NMe2)⁺ + O⁻ + e⁻", "eV": {"ωB97M-V": 11.22, "PBE0-D3(BJ)": 11.18, "r²SCAN-D4": 11.35, "B2GP-PLYP-D3(BJ)": 11.67, "CCSD(T)": 11.5}, "agreement": "They agree on its sign, and span 0.49 eV (4% of ωB97M-V's).", "of_which_eV": {"zero-point": -0.08, "spin–orbit": 0.0}}]}, {"parts": [{"species": "MoO", "name": "molybdenum monoxide", "spins": {"MoO": "quintet", "MoO⁺": "quartet", "MoO⁻": "quartet"}, "in_ωB97M-V_eV": {"adiabatic ionisation energy": 7.53, "adiabatic electron affinity": 1.18}}, {"species": "NMe2", "name": "dimethylaminyl radical", "spins": {"NMe2": "doublet", "NMe2⁺": "singlet", "NMe2⁻": "singlet"}, "in_ωB97M-V_eV": {"adiabatic ionisation energy, to NMe2⁺ (rearranged)": 5.76, "adiabatic electron affinity": 0.47}, "notes": ["NMe2⁺ has 1 stretched or broken C–H bond (1.97 Å) and 1 new N–H contact at a bonding distance (1.02 Å).", "In the search's def2-SVP, the lowest form with the neutral's bonds is a triplet 3.2 eV higher, which may not be a minimum."]}], "thresholds": [{"bond dissociation energy at 0 K": "MoO(NMe2) → MoO + NMe2", "eV": {"ωB97M-V": 3.56, "PBE0-D3(BJ)": 3.52, "r²SCAN-D4": 3.5, "B2GP-PLYP-D3(BJ)": 3.78, "CCSD(T)": 3.74}, "agreement": "They agree on its sign, and span 0.28 eV (8% of ωB97M-V's).", "of_which_eV": {"zero-point": -0.13, "spin–orbit": -0.04}}, {"dissociative ionisation": "e⁻ + MoO(NMe2) → MoO⁺ + NMe2 + 2 e⁻", "eV": {"ωB97M-V": 11.1, "PBE0-D3(BJ)": 11.15, "r²SCAN-D4": 11.18, "B2GP-PLYP-D3(BJ)": 11.17, "CCSD(T)": 11.15}, "agreement": "They agree on its sign, and span 0.08 eV (1% of ωB97M-V's).", "of_which_eV": {"zero-point": -0.12, "spin–orbit": 0.0}, "dissociation_energy_of_MoO(NMe2)⁺_into_these_in_ωB97M-V_eV": 3.99}, {"dissociative ionisation": "e⁻ + MoO(NMe2) → MoO + NMe2⁺ (rearranged) + 2 e⁻", "eV": {"ωB97M-V": 9.32, "PBE0-D3(BJ)": 9.4, "r²SCAN-D4": 9.49, "B2GP-PLYP-D3(BJ)": 9.51, "CCSD(T)": 9.47}, "agreement": "They agree on its sign, and span 0.19 eV (2% of ωB97M-V's).", "of_which_eV": {"zero-point": 0.02, "spin–orbit": -0.04}, "dissociation_energy_of_MoO(NMe2)⁺_into_these_in_ωB97M-V_eV": 2.21}, {"dissociative attachment": "e⁻ + MoO(NMe2) → MoO⁻ + NMe2", "eV": {"ωB97M-V": 2.38, "PBE0-D3(BJ)": 2.6, "r²SCAN-D4": 2.62, "B2GP-PLYP-D3(BJ)": 2.72, "CCSD(T)": 2.5}, "agreement": "They agree on its sign, and span 0.34 eV (14% of ωB97M-V's).", "of_which_eV": {"zero-point": -0.13, "spin–orbit": -0.04}, "dissociation_energy_of_MoO(NMe2)⁻_into_these_in_ωB97M-V_eV": 3.24}, {"dissociative attachment": "e⁻ + MoO(NMe2) → MoO + NMe2⁻", "eV": {"ωB97M-V": 3.1, "PBE0-D3(BJ)": 3.12, "r²SCAN-D4": 3.1, "B2GP-PLYP-D3(BJ)": 3.31, "CCSD(T)": 3.22}, "agreement": "They agree on its sign, and span 0.21 eV (7% of ωB97M-V's).", "of_which_eV": {"zero-point": -0.21, "spin–orbit": -0.04}, "dissociation_energy_of_MoO(NMe2)⁻_into_these_in_ωB97M-V_eV": 3.95}, {"ion pair": "e⁻ + MoO(NMe2) → MoO⁻ + NMe2⁺ (rearranged) + e⁻", "eV": {"ωB97M-V": 8.14, "PBE0-D3(BJ)": 8.48, "r²SCAN-D4": 8.61, "B2GP-PLYP-D3(BJ)": 8.45, "CCSD(T)": 8.23}, "agreement": "They agree on its sign, and span 0.47 eV (6% of ωB97M-V's).", "of_which_eV": {"zero-point": 0.01, "spin–orbit": -0.04}}]}], "notes": ["In ωB97M-V the lowest dissociative ionisation here is e⁻ + MoO(NMe2) → MoO + NMe2⁺ (rearranged) + 2 e⁻, at 9.32 eV. It's the lowest in the other methods too.", "Of the thresholds given, the lowest whose ion keeps its own bonds is e⁻ + MoO(NMe2) → MoO⁺ + NMe2 + 2 e⁻, at 11.10 eV.", "In ωB97M-V the lowest dissociative attachment here is e⁻ + MoO(NMe2) → MoO⁻ + NMe2, at 2.38 eV. It's the lowest in the other methods too."]}, "structures": [{"species": "MoO(NMe2)", "spin": "quartet", "⟨S²⟩_in_ωB97M-V": 3.76, "spins_relaxed": ["doublet", "quartet"], "electronic_energies_of_other_low_spins_over_this_one_eV": {"doublet": {"ωB97M-V": 0.5, "PBE0-D3(BJ)": 0.58, "r²SCAN-D4": 0.49, "B2GP-PLYP-D3(BJ)": 0.54, "note": "This is a mixture of spins (⟨S²⟩ is 1.63 in ωB97M-V), so the pure doublet's gap may differ much."}}, "starts_relaxed": {"by the learned potential": 34, "by DFT": 2}, "in_ωB97X-D3(BJ)": {"parts": [{"part": "Mo", "count": 1, "Hirshfeld_charge_e": 0.51, "Hirshfeld_spin": 2.84}, {"part": "O", "count": 1, "distances_Å": {"Mo–O": 1.676}, "Hirshfeld_charge_e": -0.41, "Hirshfeld_spin": 0.06}, {"part": "NMe2", "count": 1, "distances_Å": {"Mo–N": 1.935}, "Hirshfeld_charge_e": -0.1, "Hirshfeld_spin": 0.1}], "angles_degrees": {"N–Mo–O": [132]}, "zero_point_energy_eV": 2.312, "atoms_Å": "Mo 0.000 0.000 0.000; O 0.701 1.323 0.754; C -0.321 0.411 -3.069; N -0.453 -0.350 -1.848; C -1.055 -1.662 -2.026; H -1.301 0.582 -3.534; H 0.134 1.379 -2.856; H 0.310 -0.117 -3.796; H -2.071 -1.587 -2.433; H -1.129 -2.188 -1.061; H -0.455 -2.294 -2.693"}}, {"species": "MoO(NMe2)⁺", "spin": "triplet", "⟨S²⟩_in_ωB97M-V": 2.01, "spins_relaxed": ["singlet", "triplet", "quintet"], "electronic_energies_of_other_low_spins_over_this_one_eV": {"singlet": {"ωB97M-V": 0.23, "PBE0-D3(BJ)": 0.23, "r²SCAN-D4": 0.11, "B2GP-PLYP-D3(BJ)": 0.2, "note": "This is a mixture of spins (⟨S²⟩ is 0.79 in ωB97M-V), so the pure singlet's gap may differ much."}}, "starts_relaxed": {"by the learned potential": 36, "by DFT": 5}, "in_ωB97X-D3(BJ)": {"parts": [{"part": "Mo", "count": 1, "Hirshfeld_charge_e": 1.06, "Hirshfeld_spin": 1.87}, {"part": "O", "count": 1, "distances_Å": {"Mo–O": 1.635}, "Hirshfeld_charge_e": -0.26, "Hirshfeld_spin": 0.01}, {"part": "NMe2", "count": 1, "distances_Å": {"Mo–N": 1.878}, "Hirshfeld_charge_e": 0.2, "Hirshfeld_spin": 0.12}], "angles_degrees": {"N–Mo–O": [127]}, "zero_point_energy_eV": 2.322, "atoms_Å": "Mo 0.000 0.000 0.000; O 0.636 1.030 1.099; C 0.305 1.334 -2.761; N -0.100 0.265 -1.857; C -0.734 -0.902 -2.470; H -0.569 1.714 -3.297; H 0.759 2.146 -2.195; H 1.028 0.951 -3.486; H -1.660 -0.624 -2.979; H -0.999 -1.649 -1.695; H -0.055 -1.395 -3.171"}}, {"species": "MoO(NMe2)⁻", "spin": "triplet", "⟨S²⟩_in_ωB97M-V": 2.03, "spins_relaxed": ["singlet", "triplet", "quintet"], "electronic_energies_of_other_low_spins_over_this_one_eV": {"quintet": {"ωB97M-V": 0.28, "PBE0-D3(BJ)": 0.06, "r²SCAN-D4": 0.03, "B2GP-PLYP-D3(BJ)": 0.31}, "singlet": {"ωB97M-V": 0.36, "PBE0-D3(BJ)": 0.27, "r²SCAN-D4": 0.13, "B2GP-PLYP-D3(BJ)": 0.23, "note": "This is a mixture of spins (⟨S²⟩ is 0.99 in ωB97M-V), so the pure singlet's gap may differ much. It's probably about twice as large."}}, "starts_relaxed": {"by the learned potential": 48, "by DFT": 7}, "in_ωB97X-D3(BJ)": {"parts": [{"part": "Mo", "count": 1, "Hirshfeld_charge_e": -0.1, "Hirshfeld_spin": 1.98}, {"part": "O", "count": 1, "distances_Å": {"Mo–O": 1.699}, "Hirshfeld_charge_e": -0.51, "Hirshfeld_spin": -0.01}, {"part": "NMe2", "count": 1, "distances_Å": {"Mo–N": 1.987}, "Hirshfeld_charge_e": -0.39, "Hirshfeld_spin": 0.03}], "angles_degrees": {"N–Mo–O": [133]}, "zero_point_energy_eV": 2.276, "atoms_Å": "Mo 0.000 0.000 0.000; O 0.657 1.075 1.140; C 0.041 1.177 -2.871; N -0.272 0.108 -1.965; C -0.861 -1.030 -2.631; H -0.859 1.548 -3.395; H 0.480 2.015 -2.324; H 0.761 0.861 -3.646; H -1.806 -0.765 -3.137; H -1.086 -1.823 -1.909; H -0.183 -1.458 -3.390"}}], "notes_on_the_results": {"doubts": ["ωB97M-V is 0.36 eV from CCSD(T) for e⁻ + MoO(NMe2) → Mo(NMe2) + O⁻, so the main value is unsure.", "CCSD(T) is unsure, since its triples move it by 0.78 eV for e⁻ + MoO(NMe2) → Mo(NMe2) + O⁺ + 2 e⁻ (and over 0.6 eV for 2 more thresholds).", "In the reference determinant of B2GP-PLYP-D3(BJ), MoO(NMe2)⁻ is a mixture of spins (⟨S²⟩ is 2.22, against 2.00 for a pure triplet), which makes B2GP-PLYP-D3(BJ) less sure.", "In the reference determinant of B2GP-PLYP-D3(BJ), Mo(NMe2)⁻ is a mixture of spins (⟨S²⟩ is 6.49, against 6.00 for a pure quintet), which makes B2GP-PLYP-D3(BJ) less sure.", "The methods disagree on the spin of MoO⁺: the doublet is lower in ωB97M-V, by up to 0.10 eV. The relaxed MoO⁺ is taken as the quartet in every method.", "The methods disagree on the spin of MoO⁻: the sextet is lower in PBE0-D3(BJ) and r²SCAN-D4, by up to 0.23 eV. The relaxed MoO⁻ is taken as the quartet in every method.", "In the reference determinant of B2GP-PLYP-D3(BJ), MoO(NMe2)⁻ at the neutral's structure is a mixture of spins (⟨S²⟩ is 2.24, against 2.00 for a pure triplet), which makes B2GP-PLYP-D3(BJ) less sure."]}, "run_times": ["search over shapes, conformers and spins, with the learned potential OrbMol-v2, 2 runs (10 to 11 atoms): 23 to 32 s each on 4 vCPUs (AMD EPYC, Intel Xeon).", "ωB97X-D3(BJ) relaxations of a neutral species, with its vibrations, and its single points in four functionals and with spin–orbit coupling, and its ions at that structure, its Hartree–Fock orbitals and its dipole in small fields, in PySCF (11 atoms): 1,061 s on 8 vCPUs (AMD EPYC).", "CCSD(T) in a quadruple-zeta basis, in PySCF, 12 runs (10 to 11 atoms): 398 to 1,993 s each on 16 vCPUs (AMD EPYC).", "search over the ions' shapes, conformers and spins, with the learned potential OrbMol-v2, 3 runs (9 to 11 atoms): 53 to 90 s each on 4 vCPUs (AMD EPYC).", "ωB97X-D3(BJ) relaxations of a cation, with its vibrations, and its single points in four functionals and with spin–orbit coupling, in PySCF (11 atoms): 1,365 s on 8 vCPUs (AMD EPYC).", "ωB97X-D3(BJ) relaxations of an anion, with its vibrations, and its single points in four functionals and with spin–orbit coupling, in PySCF (11 atoms): 1,577 s on 8 vCPUs (AMD EPYC).", "ωB97X-D3(BJ) relaxations of a neutral species, with its vibrations, and its single points in four functionals and with spin–orbit coupling, and its ions at that structure, its Hartree–Fock orbitals and its dipole in small fields, in PySCF, 4 runs (1 to 10 atoms): 36 to 1,298 s each on 4 vCPUs (AMD EPYC).", "ωB97X-D3(BJ) relaxations of a cation, with its vibrations, and its single points in four functionals and with spin–orbit coupling, in PySCF, 4 runs (1 to 10 atoms): 7 to 642 s each on 4 vCPUs (AMD EPYC, Intel Xeon).", "ωB97X-D3(BJ) relaxations of an anion, with its vibrations, and its single points in four functionals and with spin–orbit coupling, in PySCF, 4 runs (1 to 10 atoms): 10 to 1,327 s each on 4 vCPUs (AMD EPYC).", "CCSD(T) in a quadruple-zeta basis, in PySCF, 9 runs (1 to 9 atoms): 5 to 250 s each on 4 vCPUs (AMD EPYC, Intel Xeon)."]}